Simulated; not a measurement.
{"property": "adsorption energy", "adsorbate": "SiF3", "adsorbate_name": "silicon trifluoride", "adsorbate_formula": "F3Si", "surface": "α-cristobalite SiO₂(101) with 4.9 single silanols per nm²", "series": ["Adsorption of SiFx on α-cristobalite SiO₂(101) with 4.9 single silanols per nm², changing the number of F", "Adsorption of SiF3 on the metals, nitrides and oxides that meet in selective deposition, changing the surface"], "definition": "The energy of the slab with one adsorbate, less those of the relaxed clean slab and the free adsorbate, so that a negative one means binding. It has no zero-point, thermal or spin–orbit term.", "method": "Plane-wave PAW DFT, with a dipole correction and Gaussian smearing of 0.01 eV, extrapolated to none. r²SCAN+rVV10 relaxed the slabs at a cutoff of 570 eV with the Γ point. rev-vdW-DF2, RPBE-D3, HSE06-D3 and ωB97M-V are self-consistent single points on those structures, at 510 eV (570 for ωB97M-V). D3 is the dftd3 library's, with zero damping for RPBE and Becke–Johnson damping for HSE06. The free adsorbate is in a box, at Γ. The DFT code's cutoffs are the middle of a smooth edge, and its single points have its search for lower electronic states. Its runs with the adsorbate are spin-polarised, with the total moment held.", "slab": "The slab was cut from the bulk crystal, with two sheets of tetrahedra. Its lowest layers are held at the bulk's places, and their cut bonds are capped with H. Its top was annealed with the learned potential PET-MAD-S 1.6, and r²SCAN+rVV10 then chose among several forms. Its cell has 64 O, 32 Si and 16 H, and one adsorbate on one side, which is 0.61 per nm².", "search": "The learned potential PET-MAD with D3 and another learned potential proposed poses from 208 starts and 48 further moves. DFT took a few steps in 11 trials, and went on to relax 7. The search was for the whole molecule, and didn't look for its reactions, whose products may lie much lower. Starts were put in contact, so a barrier may lie between the gas and a structure here.", "known_errors": "Against 14 measured energies of small molecules on hydroxylated silica, r²SCAN+rVV10 failed our check. It missed them by 0.51 eV on average (95% of their mean), mostly binding too strongly, and changes between like cases by 0.30 eV (326%). The other methods' errors in the energies were 83% in rev-vdW-DF2, 78% in RPBE-D3, 101% in HSE06-D3 and 93% in ωB97M-V. All but one of those cases set a powder against the best site of a small patch of glass, which has deep hollows and strained Si. They leave out additions across a Si–O bond, by a rule made after the first results. On quartz, the one crystal, r²SCAN+rVV10's error was 5%. None of those adsorbates had F or Si. In 76 adsorptions of molecules on silicon and, less often, its oxide and nitride, mostly weak ones, the mean differences from our values corrected to CCSD(T) were 8% (0.05 eV) for r²SCAN+rVV10, 10% for rev-vdW-DF2, 12% for ωB97M-V, 15% for RPBE-D3 and 17% for HSE06-D3. In 70 random cases, two searches that were at least as thorough as this one differed by over 0.05 eV in five (by up to 1.2 eV, or about 50%), and in a sixth only one of them found a minimum with the molecule whole. So a lower structure is missed in a few per cent or more. In 25 cases, 1.3 to 2 times the area moved the energy by 0.02 eV on average (1%), and 0.19 at most. In 27 cases on nine crystalline faces, a slab half as thick again moved it by 0.01 eV on average (1%) and 0.08 at most, but on rutile TiO₂(110) the thickness moved it by up to 0.3 eV (12%).", "adsorption_energy_eV": {"r²SCAN+rVV10": -0.53, "rev-vdW-DF2": -0.41, "RPBE-D3": -0.24, "HSE06-D3": -0.5, "ωB97M-V": -0.47}, "agreement": "The 5 functionals agree on the sign. They span 0.29 eV, or 55% of r²SCAN+rVV10's value.", "lower_product_from_another_start": {"about": "So in r²SCAN+rVV10 the whole adsorbate is at best metastable. The barrier to this wasn't calculated and may be high, and other products may lie lower.", "binding": "Its Si is bonded to 1 O of the surface. H came loose from the slab. Within the slab 2 O–H bonds opened and 1 O–H bond formed.", "energy_from_the_same_zero_eV": {"r²SCAN+rVV10": -1.07, "rev-vdW-DF2": -0.73, "RPBE-D3": -0.62, "HSE06-D3": -1.07, "ωB97M-V": -1.08}}, "in_r²SCAN+rVV10": {"geometry": {"about": "A bond here is a distance within 0.4 Å of the sum of two covalent radii, or 0.3 Å with H, and a partial one within about 0.7 Å.", "binding": "Its Si is near enough to the surface's O for a long or partial bond. It accepts 1 hydrogen bond.", "bonds_to_the_surface": {"adsorbate Si (which had bonds to 3 F) to surface O (which had bonds to 1 H and 1 Si)": {"ang": [2.31], "bond_index_ICOBI": [0.22]}}, "hydrogen_bonds_ang": [{"surface O–H···F": 1.81}], "height_of_its_lowest_Si_over_the_outermost_O_ang": 1.04, "its_most_changed_bonds_free_and_adsorbed_ang": {"Si–F": [[1.578, 1.626], [1.578, 1.594], [1.579, 1.588]]}, "angles_free_and_adsorbed_deg": {"at its bonded Si": [[107.8, 107.9, 107.9], [102.1, 102.5, 106.8]]}, "largest_move_in_the_slab_but_for_H_ang": {"O": 0.25}, "shortest_distance_to_its_periodic_images_ang": 10.38}, "parts_of_the_energy_eV": {"straining_the_slab": 0.15, "straining_the_adsorbate": 0.12, "joining_the_two_in_those_shapes": -0.8}, "rVV10's_term_within_the_whole_eV": -0.17, "bader_charges_e": {"net_on_the_adsorbate's_atoms": -0.02, "at_its_closest_bonds_before_and_after": {"adsorbate Si (which had bonds to 3 F)": [2.58, 2.58], "surface O (which had bonds to 1 H and 1 Si)": [-1.46, -1.47]}}, "dipole_of_the_free_adsorbate_debye": 1.05, "shift_of_the_vacuum_level_on_adsorption_eV": 0.25, "moments_muB": {"free_adsorbate": 1.0, "clean_slab": 0.0, "slab_with_the_adsorbate": 1.0, "of_which_on_the_adsorbate_by_hirshfeld": 0.81}, "vibrations": {"about": "Harmonic and unscaled. The slab is fixed. Modes against the surface are rough, and those under 100 cm⁻¹ aren't listed.", "free_per_cm": [956, 954, 826, 401, 286, 285], "adsorbed_per_cm": [914, 856, 762, 404, 321, 293, 171, 141, 101], "change_of_zero_point_energy_on_adsorption_eV": 0.03}, "other_relaxed_structures": [{"binding": "Its Si is near enough to the surface's O for a long or partial bond. It accepts 2 hydrogen bonds.", "closest_bonds": ["adsorbate Si (which had bonds to 3 F) to surface O (which had bonds to 1 H and 1 Si), 2.34 Å"], "energy_from_the_same_zero_eV": -0.5}, {"binding": "No atom of it is within bonding distance of the surface, and it has no ordinary hydrogen bond.", "energy_from_the_same_zero_eV": -0.29}], "structure": {"about": "In Å, from the slab's nearest atom, with z along the outward normal.", "cell_ang": [[12.857, 0.0, 0.0], [-2.052, 12.692, 0.0], [0.0, 0.0, 25.0]], "adsorbate": ["Si 2.10 -1.84 0.65", "F 3.40 -1.45 1.50", "F 0.97 -0.85 1.28", "F 1.62 -3.26 1.18"], "nearest_atoms_of_the_slab": ["H 0.00 0.00 0.00", "O 3.62 -2.98 -0.65", "H 3.94 0.60 0.27", "H 4.55 -2.87 -0.39", "O -0.37 0.45 -0.77", "O 3.18 0.71 -0.32", "O 0.37 -1.68 -2.24", "Si 3.31 -3.52 -2.18", "O 1.75 -3.84 -2.36", "Si -0.49 -0.31 -2.20", "O -0.78 -4.04 -1.72"]}}, "orbital_levels_from_the_vacuum_eV": {"about": "A thin slab's edges differ from a thick crystal's, and may be those of either face. An empty level within 1.2 eV of the vacuum is left out.", "r²SCAN+rVV10": {"clean_slab_over_the_whole_zone": {"highest_filled": -8.31, "lowest_empty": -1.59}, "free_adsorbate": {"highest_filled": -6.9, "lowest_empty": -3.81}, "with_the_adsorbate_on_the_mesh": {"highest_filled": -5.77, "lowest_empty": -2.96, "shares_of_those_on_the_adsorbate": [0.76, 0.68]}}, "HSE06": {"clean_slab_over_the_whole_zone": {"highest_filled": -9.17, "lowest_empty": -1.4}, "free_adsorbate": {"highest_filled": -7.51, "lowest_empty": -3.81}, "with_the_adsorbate_on_the_mesh": {"highest_filled": -6.34, "lowest_empty": -2.92, "shares_of_those_on_the_adsorbate": [0.77, 0.71]}}}, "runs_below": "They are those on the slab with its adsorbate, and any that ran out of memory. The references' had like inputs, and are left out with their warnings. The first steps were stopped after six on purpose, which the DFT code can call a failure.", "run_times": ["relaxations with a learned potential, and not DFT (116 atoms): 32 s on one shared H100.", "search for poses with the learned potential PET-MAD-S 1.6.0 and D3 (116 atoms): 1,422 s on 16 vCPUs (AMD EPYC).", "r²SCAN+rVV10 first steps from several poses in the DFT code, 3 runs (116 atoms): 316 to 934 s each on 8 vCPUs (AMD EPYC, Intel Xeon).", "r²SCAN+rVV10 relaxation, 7 runs (116 atoms): 116 to 764 s each on 8 vCPUs (AMD EPYC, Intel Xeon).", "r²SCAN+rVV10 forces at displaced structures, for vibrations, in the DFT code (116 atoms): 1,640 s on 8 vCPUs (AMD EPYC).", "r²SCAN+rVV10 single point, 4 runs (116 atoms): 129 to 325 s each on 8 vCPUs (AMD EPYC, Intel Xeon).", "rev-vdW-DF2 and RPBE single points, 2 runs (116 atoms): 92 to 172 s each on 8 vCPUs (AMD EPYC).", "HSE06 single point, 2 runs (116 atoms): 16 to 21 s each on one H200.", "ωB97M-V single point, 2 runs (116 atoms): 29 to 37 s each on one H200."]}